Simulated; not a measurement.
{"formula": "CuGa5S8", "space_group": "P-42m", "property": "piezoelectric response", "method": {"name": "r²SCAN, from the Berry phases and stresses of strained cells, the Born charges and the vibrations at Γ, at 0 K", "program": "dft", "known_error": "In our tests of r²SCAN on three crystals like wurtzite, d₃₃ was 2 to 20% from the measured one, and a soft crystal's coefficients, or those whose electrons' and atoms' parts largely cancel, can be much further off."}, "notes": ["The coefficients are the independent ones of one domain, in Voigt's notation, with x along a and y in the plane of a and b. e is for a held strain, and d for a free crystal. Both change sign in the inverted crystal.", "The remaining notes are on the crystal's structure and ground state.", "r²SCAN puts Cu's and Ag's filled d levels too high, so such a compound's gap is typically 0.6 to 1.1 eV too narrow, and can close."], "caution": "Some of these results are doubtful; see the notes after them.", "values": {"largest_longitudinal_e_C_per_m2": 0.11, "largest_longitudinal_d_pC_per_N": 1.4, "largest_shear_d_pC_per_N": 3.0, "size_of_hydrostatic_d_pC_per_N": 0.0, "largest_longitudinal_g_mV_m_per_N": 16.2, "largest_thickness_coupling_k2_percent": 0.1, "largest_shear_thickness_coupling_k2_percent": 0.4, "largest_clamped_film_e31f_C_per_m2": 0.12, "largest_harvesting_figure_GPa": 0.17, "e_C_per_m2": {"e14": -0.12, "e36": -0.06}, "d_pC_per_N": {"d14": -3.0, "d36": -1.0}, "elastic_constants_GPa": {"C11": 81.9, "C12": 47.9, "C13": 35.4, "C33": 76.6, "C44": 39.8, "C66": 55.3}}, "structure": {"cell": {"a": 5.2, "c": 10.667}, "sites": [["Cu", "1a", 0, 0, 0], ["Ga", "1b", 0.5, 0.5, 0.5], ["Ga", "4m", 0, 0.5, 0.2459], ["S", "4n", 0.24, 0.24, 0.3822], ["S", "4n", 0.2547, 0.2547, 0.876]], "relaxed_in": "r²SCAN", "starting_structure": "a calculated one, made by putting other elements into a structure from the Materials Project or the Crystallography Open Database and relaxing it with the learned potential PET-OMat"}, "ground_state": {"method": "r²SCAN", "program": "dft", "energy_above_hull_meV_per_atom": 6, "magnetic_order": "none"}, "notes_on_the_results": {"notes": ["The longitudinal e is largest in size along (x, y, z) = (0.58, 0.58, 0.58), at −0.11 C/m². Of that, +0.65 comes from the electrons with the atoms held, and −0.76 from the atoms' shifts.", "A plate's most nearly longitudinal thickness vibration has a coupling k² of up to 0.1%, with the plate's normal along (x, y, z) = (0.55, 0.55, 0.63). Along it, the static permittivity with the cell held is 9.3, and the stiffness against stretching is 111 GPa. A shear thickness vibration's k² is up to 0.4%, with the normal along the lattice's [110]. Its motion is along (x, y, z) = (0.00, 0.00, 1.00), with an e of 0.12 C/m² in size and a stiffness at zero field of 39.8 GPa. The static permittivity along that normal is 9.8.", "In a film that its substrate holds in the plane, the transverse coefficient e₃₁,f, which is the charge on its faces for a stretch in the plane, is up to 0.12 C/m² in size, with the film's normal along a. With that normal, e₃₁,f is −0.12 C/m² for a stretch along (x, y, z) = (0.00, 0.71, 0.71), against +0.12 for one across that. Of the −0.12, +0.59 comes from the electrons with the atoms held, and −0.71 from the atoms' shifts. The harvesting figure e₃₁,f²/ε is up to 0.17 GPa, with the normal along a, where the film's relative permittivity is 9.8.", "In size, the largest longitudinal d is 1.4 pC/N, along (x, y, z) = (0.58, 0.58, 0.58). The largest voltage coefficient g of a plate with electrodes on its faces, which is d over the free crystal's permittivity, both along its normal, is 16.2 mV m/N, along (x, y, z) = (0.57, 0.57, 0.59). The largest shear coefficient of any cut is 3.0 pC/N in size, with the field along a, and the shear in the plane normal to the field. The crystal isn't polar, so an equal pressure on all sides gives no polarisation.", "The electrons' and the atoms' parts largely cancel, so e and the figures that follow from it are rough.", "The remaining notes are on the crystal's structure and ground state.", "The crystal lies 6 meV per atom above another structure of this formula, one built by analogy with a form of CuIn₅Te₈, in space group C2."]}, "run_times": {"this_property": ["r²SCAN DFPT Γ-point phonons, permittivity and Born charges with their ground state (14 atoms, 75 k-points, further k-points of its own for the field's response): 90 s on 16 vCPUs (Intel Xeon).", "r²SCAN single point with Berry-phase polarisation, 3 runs (14 atoms, 147 k-points): 13 to 36 s each on 4 vCPUs, summing to 63 s.", "r²SCAN single point with Berry-phase polarisation, 2 runs (14 atoms, 147 k-points): 17 to 20 s each on 16 vCPUs (Intel Xeon).", "Together these used 38 vCPU-minutes."]}}